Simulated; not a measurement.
{"formula": "VB2", "space_group": "P6/mmm", "property": "relaxed structure and ground state", "method": {"name": "r²SCAN", "program": "dft", "in_general": "The crystal is relaxed with density functional theory in a plane-wave PAW code, using r²SCAN, a meta-GGA functional, with spin. DFT starts from a learned potential's guess (PET-MAD or PET-OMat) where that lies near the starting structure, and from the starting structure too where the guess goes far. A few collinear magnetic orders are tried wherever a moment survives, and the relaxation keeps the starting symmetry unless such an order lowers it. All this is at 0 K, for perfectly ordered crystals, without zero-point energy, spin–orbit coupling, a Hubbard U or long-range dispersion forces."}, "values": {"volume_Å3_per_atom": 7.75, "density_g_per_cm3": 5.18, "formation_energy_eV_per_atom": -0.774, "cohesive_energy_eV_per_atom": 6.46, "band_gap_eV": 0.0, "magnetic_order": "none"}, "structure": {"cell": {"a": 2.986, "c": 3.013}, "sites": [["V", "1a", 0, 0, 0], ["B", "2d", "1/3", "2/3", 0.5]], "relaxed_in": "r²SCAN", "starting_structure": "a measured one from the Crystallography Open Database", "before_relaxation": {"space_group": "P6/mmm", "cell": {"a": 2.998, "c": 3.056}, "sites": [["V", "1a", 0, 0, 0], ["B", "2d", "1/3", "2/3", 0.5]]}}, "measured": ["Measured at 295 K: a = 2.998 Å and c = 3.056 Å (Terlan et al., Acta Crystallographica B, 2015; COD 2107290). The relaxed volume is 2.2% smaller."], "notes_on_the_results": {"notes": ["Relaxed VB₂: space group P6/mmm, 3 atoms in the primitive cell, 7.75 Å³ per atom, 5.18 g/cm³", "Neighbours: V has 12 B at 2.29 Å and 8 V (6 at 2.99 and 2 at 3.01 Å). B has 3 B at 1.72 Å and 6 V at 2.29 Å.", "Formation energy: −0.774 eV per atom, from bcc V (space group Im-3m) and α-rhombohedral B (space group R-3m).", "Cohesive energy: 6.46 eV per atom, from free atoms. The elements' own are V 4.67, B 6.19. The calculated values leave out spin–orbit coupling.", "Magnetism: no moments. No lower state came from starting with parallel or opposed spins.", "Band gap (r²SCAN): none, so it is a metal. The density of states at the Fermi level, averaged over about 0.1 eV, is 0.39 per eV per atom."]}, "run_times": {"this_calculation": ["r²SCAN single point, 8 runs: from 1 s (3 atoms, 12×12×12 k-mesh, light settings) to 11 s (6 atoms, 864 k-points, spin-polarised, light settings) on 4 vCPUs (Intel Xeon), summing to 51 s.", "r²SCAN relaxation, 2 runs (3 atoms, 5 steps): 6 s (1,764 k-points) and 17 s (22×22×22 k-mesh) on 4 vCPUs (Intel Xeon).", "r²SCAN single point with band energies (3 atoms, 13×13×13 k-mesh, bands at 632 k-points): 4 s on 4 vCPUs (Intel Xeon).", "Together these used 5.2 vCPU-minutes."]}}